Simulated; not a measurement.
{"formula": "PaOCl", "space_group": "R-3m", "property": "magnetic ordering temperature, exchange couplings and magnons", "method": {"name": "r²SCAN+rVV10 fit to collinear orders' energies, with a classical Monte Carlo", "program": "The DFT code and UppASD 6.0.2", "known_error": "Our tests had too few crystals with such spins to give its error."}, "notes": ["These values belong to the calculated collinear order, which may well not be the real one, and another order would have others.", "The Curie–Weiss temperature is much rougher than an ordering temperature, and can have the wrong sign where couplings compete.", "With the same couplings, quantum spins S would have mean-field and Curie–Weiss temperatures (S + 1)/S times as large as these classical ones.", "The remaining notes are on the crystal's structure and ground state.", "Few compounds of Pa have been made, so a missing competing phase is likelier than usual.", "A partly filled 5f shell has several states in r²SCAN, and a calculation can end in one that is up to 0.1 eV per atom above the lowest, with another gap and another ranking of the magnetic orders.", "r²SCAN puts the filled 5f levels of protactinium too high and the empty ones too low, so the real gap may be much wider than r²SCAN's, as it was by 1.5 to 2 eV in our tests of three dioxides.", "The ground state's two gaps alone don't show whether spin–orbit coupling has inverted the bands.", "r²SCAN+rVV10 can choose the wrong magnetic order, or give one to a crystal that really has none."], "caution": "Some of these results are doubtful; see the notes after them.", "values": {"neel_temperature_K": null}, "structure": {"cell": {"a": 3.915, "c": 28.01}, "sites": [["Pa", "6c", 0, 0, 0.215], ["O", "6c", 0, 0, 0.1298], ["Cl", "6c", 0, 0, 0.3846]], "relaxed_in": "r²SCAN+rVV10", "starting_structure": "a calculated one from the Alexandria database"}, "ground_state": {"method": "r²SCAN+rVV10", "program": "dft", "energy_above_hull_meV_per_atom": 34, "magnetic_order": "antiferromagnetic"}, "notes_on_the_results": {"notes": ["Those differ slightly, which adds to the error of any difference between the runs, and can by itself fail a check.", "Because of the f moments of Pa, none of the figures below is given as a value.", "The couplings are from the energies of collinear orders, with the relaxed crystal held. 14 runs were made, in cells of up to 24 atoms, of which 1 is left out, for moments that changed their sizes or directions. The k-meshes have 42 to 169 points. The order's distortion, which is averaged out of the structure, is left out of these runs too. It lowers the calculated order, so the model can understate that order's stability and its ordering temperature.", "They are fitted to E = −Σ J e·e over pairs of unit vectors, so a positive J favours parallel spins. There are 6 couplings, out to 7.0 Å, which take in those of longer bonds. Of the couplings, 4 are too small to tell from none, and taken as none. The fit misses the energies by 4.0 meV per spin, where those energies span 130 meV per spin. So large a misfit could hide weak couplings that matter, so the results are rough. The spins are Pa 1.0 μB, by the orders' net moments. Spin–orbit coupling is left out, and the functional describes the f moments of Pa badly, so what follows may be far from the truth. One of the orders lies 18 meV per spin below the calculated order.", "The chief couplings in meV, each with the first atom's number of such neighbours and how their spins lie: Pa–Pa +47.3 (3 at 3.53 Å, 17% opposed), −7.3 (3 at 5.27 Å, half opposed).", "All of one atom's couplings add up to: Pa +94.6 meV. In such a sum each counts as positive where it favours this order. In the model, parallel spins lie 13 meV per spin below this order, with the structure held.", "Cooled in UppASD, the model ends in a spiral or canted state, 13 meV per spin below this order. That gain is 21.2% of the cooled state's energy. In that state the Pa–Pa pairs at 3.53 Å that are opposed in this order have a mean cosine of +1.00, and the Pa–Pa pairs at 5.27 Å that are opposed in this order have a mean cosine of +1.00.", "In a classical Monte Carlo (UppASD) the cooled state orders at 99 K, against 464 K in mean field. That state isn't the collinear order that was calculated. In one direction its order has next to no stiffness, since its layers or chains are hardly coupled or since couplings cancel, and a lone layer or chain of such spins never quite orders. So the Monte Carlo's figure is only an estimate: the temperature at which the order spreads across the finite sample that was simulated, or across one of its layers. Whether and where the real crystal orders would depend on its anisotropy and on quantum fluctuations, which are left out. The Curie–Weiss temperature is +464 K for these classical spins.", "The remaining notes are on the crystal's structure and ground state.", "Learned potentials relaxed some other structures of this formula and put them higher, and DFT didn't calculate them, so one may still be lower.", "The ground state's moments on protactinium are the spins alone, without the orbital moments that spin–orbit coupling brings. The real moments on protactinium, and their order, may be quite different, or they may vanish.", "In its magnetic order, a distortion strains the crystal by up to 0.5% and shifts atoms by up to 0.06 Å, which is averaged out in the structure that is given."]}, "run_times": {"this_property": ["r²SCAN+rVV10 single point, 9 runs (spin-polarised): from 6 s (12 atoms, 80 k-points) to 27 s (24 atoms, 48 k-points) on 16 vCPUs, summing to 2.6 min.", "r²SCAN+rVV10 single point, 3 runs (spin-polarised): from 10 s (6 atoms, 169 k-points) to 16 s (12 atoms, 100 k-points) on 4 vCPUs (Intel Xeon), summing to 42 s.", "r²SCAN+rVV10 single point, 2 runs (spin-polarised): 67 s (6 atoms, 169 k-points) and 70 s (12 atoms, 100 k-points) on 4 vCPUs (Intel Xeon).", "UppASD, classical Heisenberg Monte Carlo temperature scan with the model's ground state (8 spins and 24 couplings per cell, supercells of some thousands of spins): 57 s on 16 vCPUs (AMD EPYC).", "Together these used 69 vCPU-minutes."]}}